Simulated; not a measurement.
{"formula": "Sr2AgAu4Zn3", "space_group": "P-4m2", "property": "Mössbauer parameters", "of": {"nucleus": "197Au"}, "method": {"name": "r²SCAN", "program": "dft", "known_error": "Those of linear gold(I) were 11 to 38% too small, and those of square-planar gold(III) up to 1.9 mm/s off, most of all where the measured one is near zero."}, "notes": ["Spin–orbit coupling is left out, which can move the gradients at and beside Au. In our tests it moved some heavy elements' by next to nothing, and Bi's in Bi₂Se₃ by over half.", "The line was fitted to shifts from −1.47 to +2.45 mm/s, so one outside that range may be further off."], "structure": {"cell": {"a": 4.558, "c": 10.467}, "sites": [["Sr", "2g", 0, 0.5, 0.254], ["Ag", "1a", 0, 0, 0], ["Au", "1c", 0.5, 0.5, 0.5], ["Au", "1d", 0, 0, 0.5], ["Au", "2g", 0, 0.5, 0.8581], ["Zn", "1b", 0.5, 0.5, 0], ["Zn", "2g", 0, 0.5, 0.6177]], "relaxed_in": "r²SCAN", "starting_structure": "a calculated one from the Alexandria database"}, "values": {"sites": {"Au1": {"isomer_shift_mm_per_s": null, "quadrupole_splitting_mm_per_s": 1.65, "Vzz_1e21_V_per_m2": 15.6, "asymmetry": 0, "Vzz_axis": "along c"}, "Au2": {"isomer_shift_mm_per_s": null, "quadrupole_splitting_mm_per_s": 1.7, "Vzz_1e21_V_per_m2": 16.0, "asymmetry": 0, "Vzz_axis": "along c"}, "Au3": {"isomer_shift_mm_per_s": null, "quadrupole_splitting_mm_per_s": -1.18, "Vzz_1e21_V_per_m2": -11.1, "asymmetry": 0.17, "Vzz_axis": "along c (towards a neighbouring Zn)"}}}, "ground_state": {"method": "r²SCAN", "program": "dft", "energy_above_hull_meV_per_atom": 32, "magnetic_order": "none"}, "notes_on_the_results": {"notes": ["The parameters are for atoms at rest. Velocities are for the γ ray of 77.3 keV. The splitting has the sign of eQVzz, for the ground level's tabulated quadrupole moment Q of +547 mb (Stone, IAEA, INDC(NDS)-0833, 2021). A site's number counts its element's sites in the structure's order.", "At Au1 the isomer shift comes out as +4.48 mm/s.", "At Au2 the isomer shift comes out as +4.47 mm/s.", "At Au3 the isomer shift comes out as +4.88 mm/s.", "By Löwdin's projections in the DFT code, Au1's d orbitals hold 9.77 electrons, and dxy + dx²−y² − (dxz + dyz)/2 − dz² is 0.00, with z along the axis of Vzz; Au2's d orbitals hold 9.77 electrons, and dxy + dx²−y² − (dxz + dyz)/2 − dz² is 0.00, with z along the axis of Vzz; Au3's d orbitals hold 9.76 electrons, and dxy + dx²−y² − (dxz + dyz)/2 − dz² is 0.00, with z along the axis of Vzz. These counts move charge from anions to cations, so they compare only between sites with like neighbours, and to about 0.03 electron. A positive imbalance makes Vzz more positive, but uneven p orbitals, which aren't counted, often outweigh it.", "The isomer shift is against a source in Pt, from the density at the nucleus by a straight line that is fitted to the measured shifts of 12 sites. It misses those by nearly a fifth of their range, so the shift isn't given as a value."]}, "run_times": {"this_property": ["r²SCAN single point with electric field gradients (10 atoms, 1,800 k-points): 2.6 min on 4 vCPUs (Intel Xeon).", "r²SCAN single point with electric field gradients on a coarser k-mesh as a check (10 atoms, 864 k-points): 37 s on 4 vCPUs (Intel Xeon).", "r²SCAN single point (10 atoms, 384 k-points): 28 s on 4 vCPUs (AMD EPYC).", "Together these used 15 vCPU-minutes."]}}